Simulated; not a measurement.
{"formula": "Pr2Ni2Cd", "space_group": "P4/mbm", "property": "orbital make-up of the electronic states", "method": {"name": "r²SCAN, with Löwdin's projections of the states", "program": "our DFT code", "known_error": "In our tests on 61 crystals, our DFT code and VASP agreed within 0.05 eV on a centre and 1 point on a share nine times in ten, but another choice of orbitals often changes a share by 10 to 60% of itself, and typically moves a centre by 0.1 eV, or by 0.3 for an early metal's d and 0.7 for a metal's p."}, "notes": ["Our DFT code projects the states on free atoms' orbitals, made orthogonal by Löwdin's method, and our own script averages over energy, so counts and shares are approximate.", "A shell's centre is the mean energy of the middle 80% of its filled states, over all its element's atoms, and its marks are the means around their 10% and 90% points. Its count includes its share of the bonds, so a formally empty shell has one too.", "In our tests against measurement (in arXiv:1505.05245 and arXiv:2007.11150), r²SCAN put the d states of Zn and Cd 1.6 to 3.2 eV too high.", "Energies are from the Fermi level, and states are counted down to −12 eV, or −17 for Pr 5d and Cd 4d. A shell may have gaps between its marks, so its centre is a mean and needn't be a level. Weight in a distant band can pull a mark far out, and the centre too.", "Densities of states are of both spins, and are converged to about 5%, except beside narrow peaks and in dips. Those at the Fermi level are averaged over about 0.1 eV, so beside a steep edge they take in its tail.", "The rest of the states lies in shells that aren't named, such as most elements' outer s, or in no orbital, as between the atoms. Most metals' empty p shells aren't projected on, so their neighbours' counts and shares take in part of that weight.", "The d shell of Pr is wide enough to take in part of the neighbours' states, so its weight in the filled states and at the Fermi level can be too high.", "The remaining notes are on the crystal's structure and ground state.", "A real form can lie above another if it is made at high pressure or temperature. DFT can also misrank two forms, as r²SCAN puts rutile above anatase, and hcp Co above bcc.", "Pr is calculated as trivalent, with its 4f electrons held in the core, so their moment and levels are left out. Its PAW file is pslibrary's, regenerated with an added f projector that was set by agreement with VASP."], "structure": {"cell": {"a": 7.536, "c": 3.847}, "sites": [["Pr", "4g", 0.1791, 0.6791, 0], ["Ni", "4h", 0.3863, 0.8863, 0.5], ["Cd", "2b", 0, 0, 0.5]], "relaxed_in": "r²SCAN", "starting_structure": "a measured one from the Crystallography Open Database"}, "values": {"filled_shells": {"Pr 5d": {"electrons_per_atom": 2.5, "centre_eV": -1.99, "lower_mark_eV": -4.0, "upper_mark_eV": -0.3}, "Ni 3d": {"electrons_per_atom": 8.9, "centre_eV": -1.65, "lower_mark_eV": -2.4, "upper_mark_eV": -0.9}, "Cd 4d": {"electrons_per_atom": 9.9, "centre_eV": -8.89, "lower_mark_eV": -9.0, "upper_mark_eV": -8.8}}, "states_at_the_fermi_level_per_eV_per_atom": 0.63, "mean_states_per_eV_per_atom_in_ranges_from_the_fermi_level": {"−1.5 to 0 eV": 1.33, "−0.3 to 0 eV": 0.67, "0 to 0.3 eV": 0.63, "0 to 1.5 eV": 0.78}, "shares_at_the_fermi_level_percent": {"Pr 5d": 52, "Ni 3d": 25, "the rest": 23}, "states_at_the_fermi_level_per_eV_per_atom_of_its_element": {"Pr 5d": 0.81, "Ni 3d": 0.4, "Cd 4d": 0.008}}, "ground_state": {"method": "r²SCAN", "program": "our DFT code", "energy_above_hull_meV_per_atom": 22, "magnetic_order_without_4f_moments": "none"}, "notes_on_the_results": {"notes": ["Within 1.5 eV of the Fermi level the density of states, per eV and atom and averaged over about 0.1 eV, is highest (2.93) at −1.15 eV. It stays above half of that from −2.48 to −0.98 eV, which reaches beyond those 1.5 eV. Within 1.5 eV of the Fermi level it is lowest (0.60) at +0.20 eV.", "The remaining notes are on the crystal's structure and ground state.", "The crystal lies 22 meV per atom above another structure of this formula, one built by analogy with a form of La₂Ni₂Cd, in space group Cmmm."]}, "run_times": {"this_property": ["Our DFT code, r²SCAN single point with density of states (10 atoms, 225 k-points, 1,377-point k-mesh for the density of states): 20 s on 16 vCPUs (AMD EPYC)."]}}